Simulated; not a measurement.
{"formula": "Na2MgCl4", "space_group": "Pbam", "property": "surface energy and band edges", "of": {"face": "(0 1 0)", "termination": "Cl, with Na at 0.18 Å beneath it as cut"}, "method": {"name": "r²SCAN on a slab, with HSE06 for the band edges that are marked so", "program": "dft", "known_error": "In our tests on ten faces, ionisation energies were on average 0.4 eV off in HSE06 and 0.8 in r²SCAN, and up to 1.1 and 1.7 too low (MgO), and seven faces' affinities 0.3 and 0.4 eV off on average, and up to 0.9 and 1.2; the surface energy is untested."}, "notes": ["The band edges are the crystal's own, and leave out the face's states in the gap.", "The cut breaks 23.0 Na–Cl (2.79 to 3.43 Å) bonds per nm², for the two new faces together.", "The slab is bare and stoichiometric. A learned potential (PET-OMat) chose its cut and starting positions, from which r²SCAN relaxed it, with its middle held. A reconstruction may have been missed.", "The remaining notes are on the crystal's structure and ground state.", "The gap of a halide in r²SCAN is typically 25 to 35% too narrow, by our tests."], "caution": "The crystal's structure or ground state is in some doubt; see the notes after the results.", "structure": {"cell": {"a": 6.88, "b": 11.881, "c": 3.799}, "sites": [["Na", "4g", 0.0838, 0.3193, 0], ["Mg", "2b", 0, 0, 0.5], ["Cl", "4g", 0.2373, 0.0443, 0], ["Cl", "4h", 0.1218, 0.8046, 0.5]], "relaxed_in": "r²SCAN", "starting_structure": "a calculated one from the Materials Project", "slab": {"atoms": 28, "thickness_A": 23.8, "surface_cell": {"a": 3.8, "b": 6.88, "gamma": 90.0}}}, "values": {"surface_energy_J_per_m2": 0.32, "ionisation_energy_eV": 7.23, "electron_affinity_eV": 1.44, "ionisation_energy_hse06_eV": 7.81, "electron_affinity_hse06_eV": 1.41, "gap_at_face_eV": 5.46, "filled_surface_states_above_valence_top_eV": 0.14, "empty_surface_states_below_conduction_bottom_eV": 0.2, "tensile_surface_stress_averaged_over_directions_N_per_m": -0.1, "outer_atoms_move_out_from_slab_middle_A": {"Cl": -0.08}}, "ground_state": {"method": "r²SCAN", "program": "dft", "energy_above_hull_meV_per_atom": 8, "magnetic_order": "none"}, "notes_on_the_results": {"notes": ["Another cut of this face gives 0.28 J/m², as the mean of its two sides.", "The remaining notes are on the crystal's structure and ground state.", "Learned potentials relaxed some other structures of this formula and put them higher, and DFT didn't calculate them, so one may still be lower."]}, "run_times": {"this_property": ["The learned potential PET-OMat, first guess at the structure, which DFT may not use (14 atoms): 9 s on 4 vCPUs (AMD EPYC).", "The learned potential PET-OMat, screening and relaxations of candidate slabs, 3 runs (at most 128 atoms): from 50 s (1 face) to 8.8 min (12 faces) on 16 vCPUs, summing to 11 min.", "r²SCAN relaxation in a fixed cell (56 atoms, 6 k-points, cell with vacuum, 5 steps): 24 s on 16 vCPUs (AMD EPYC).", "r²SCAN single point (56 atoms, 6 k-points, cell with vacuum): 3 s on one H100 GPU.", "r²SCAN single point, 2 runs (14 atoms): 6 s (54 k-points) and 12 s (48 k-points) on 4 vCPUs (Intel Xeon 6975P-C).", "r²SCAN relaxation in a fixed cell, 6 runs (cell with vacuum): from 9 s (14 atoms, 15 k-points, 4 steps) to 45 s (84 atoms, 6 k-points, 4 steps) on 16 vCPUs (AMD EPYC), summing to 2.1 min.", "r²SCAN relaxation in a fixed cell (14 atoms, 15 k-points, cell with vacuum, 4 steps): 20 s on 4 vCPUs (AMD EPYC).", "r²SCAN single point, 5 runs (cell with vacuum): from 9 s (56 atoms, 2 k-points) to 31 s (84 atoms, 6 k-points) on 16 vCPUs (AMD EPYC), summing to 85 s.", "r²SCAN single point, 8 runs: from 10 s (14 atoms, 48 k-points) to 37 s (28 atoms, 12 k-points, cell with vacuum) on 4 vCPUs (AMD EPYC), summing to 2.8 min.", "r²SCAN single point with band energies, 4 runs (cell with vacuum): from 19 s (28 atoms, 18 k-points, bands at 26 k-points) to 93 s (84 atoms, 6 k-points, bands at 17 k-points) on 16 vCPUs (AMD EPYC), summing to 3.0 min.", "r²SCAN single point with band energies, 2 runs (14 atoms, bands at 1 k-point): 6 s (20 k-points) and 7 s (30 k-points) on 4 vCPUs (AMD EPYC).", "HSE06 single point with band energies (14 atoms, 20 k-points, bands at 2 k-points): 12 s on 16 vCPUs (AMD EPYC).", "HSE06 single point, 4 runs (cell with vacuum): from 15 s (14 atoms, 8 k-points) to 78 s (28 atoms, 8 k-points) on 16 vCPUs (AMD EPYC), summing to 2.6 min.", "Together these used 5.7 vCPU-hours and 3 s of an H100.", "These runs were for 4 cuts of its faces together."]}}